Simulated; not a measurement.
{"formula": "BaMnS2", "space_group": "Cmcm", "property": "surface energy and band edges", "of": {"face": "(0 1 0)", "termination": "S, with Ba at 1.08 Å beneath it as cut"}, "method": {"name": "r²SCAN+rVV10 on a slab, with HSE06 for the band edges that are marked so", "program": "dft", "known_error": "Magnets with a gap are untested, and on ten faces of other crystals ionisation energies were on average 0.8 eV too low in r²SCAN and 0.4 eV off in HSE06, and up to 1.7 and 1.1 too low."}, "notes": ["The slab was started in the crystal's magnetic order, and no other was tried at the face.", "The band edges are the crystal's own, and leave out the face's states in the gap.", "The moments are sizes, for each element's outermost atoms, however deep those lie. Each is within a sphere whose radius is about 0.4 of its atom's shortest bond, so a change in that bond at the face changes the value by that alone.", "The cut breaks 14.0 Ba–S (3.19 Å) bonds per nm², for the two new faces together.", "The slab's atoms weren't shaken in DFT, so any distortion that orders the orbitals at the face may have been missed. In our tests with a U on six faces whose ions have a choice of orbitals, shaking lowered two surface energies, by 12 and 23%.", "The slab is bare and stoichiometric. A learned potential (PET-OMat) chose its cut and starting positions, from which r²SCAN+rVV10 relaxed it, with its middle held. A reconstruction may have been missed.", "The remaining notes are on the crystal's structure and ground state.", "A non-collinear magnetic order, of which none was calculated, may be lower.", "Without a U, the gap in r²SCAN+rVV10 of a compound with moments on an open d shell can be several times too narrow.", "r²SCAN+rVV10 can choose the wrong magnetic order, or give one to a crystal that really has none."], "structure": {"cell": {"a": 4.102, "b": 13.968, "c": 6.96}, "sites": [["Ba", "4c", 0, 0.3761, 0.25], ["Mn", "4c", 0, 0.1127, 0.25], ["S", "4a", 0, 0, 0], ["S", "4c", 0, 0.701, 0.25]], "relaxed_in": "r²SCAN+rVV10", "starting_structure": "a calculated one from the Materials Project", "slab": {"atoms": 64, "thickness_A": 27.9, "surface_cell": {"a": 6.96, "b": 8.2, "gamma": 90.0}}}, "values": {"surface_energy_J_per_m2": 0.78, "ionisation_energy_eV": 5.44, "electron_affinity_eV": 3.49, "ionisation_energy_hse06_eV": 6.07, "electron_affinity_hse06_eV": 3.25, "gap_at_face_eV": 1.45, "filled_surface_states_above_valence_top_eV": 0.5, "tensile_surface_stress_averaged_over_directions_N_per_m": -0.2, "outer_atoms_move_out_from_slab_middle_A": {"S": -0.08}, "moment_within_spheres_of_topmost_atoms_μB": {"Mn": 3.96}, "their_moment_within_spheres_in_the_crystal_μB": {"Mn": 3.98}}, "ground_state": {"method": "r²SCAN+rVV10", "program": "dft", "energy_above_hull_meV_per_atom": 0, "magnetic_order": "antiferromagnetic"}, "notes_on_the_results": {"notes": ["The remaining notes are on the crystal's structure and ground state.", "The crystal's relaxation began in space group Pnma with 16 atoms in the primitive cell, and ended within 0.03 Å of the higher symmetry of space group Cmcm."]}, "run_times": {"this_property": ["The learned potential PET-OMat, first guess at the structure, which DFT may not use (32 atoms): 11 s on 4 vCPUs (AMD EPYC).", "The learned potential PET-OMat, screening and relaxations of candidate slabs, 4 runs: from 50 s (at most 96 atoms, 1 face) to 3.9 min (at most 200 atoms, 6 faces) on 16 vCPUs, summing to 8.7 min.", "r²SCAN+rVV10 relaxation in a fixed cell, 5 runs (spin-polarised, cell with vacuum): from 31 s (32 atoms, 6 k-points, 5 steps) to 4.0 min (96 atoms, 6 k-points, 6 steps) on 16 vCPUs (AMD EPYC), summing to 11 min.", "r²SCAN+rVV10 relaxation in a fixed cell (192 atoms, 3 k-points, spin-polarised, cell with vacuum, 5 steps): 2.8 min on 32 vCPUs (AMD EPYC).", "r²SCAN+rVV10 single point, 12 runs (spin-polarised): from 15 s (32 atoms, 18 k-points) to 3.8 min (192 atoms, 3 k-points, cell with vacuum) on 16 vCPUs (AMD EPYC), summing to 14 min.", "r²SCAN+rVV10 single point with band energies, 4 runs (spin-polarised): from 14 s (32 atoms, 12 k-points, bands at 1 k-point) to 18 min (192 atoms, 3 k-points, bands at 11 k-points, cell with vacuum) on 16 vCPUs (AMD EPYC), summing to 30 min.", "HSE06 single point (32 atoms, 12 k-points, spin-polarised): 36 s on 32 vCPUs (AMD EPYC).", "HSE06 single point, 2 runs (spin-polarised, cell with vacuum): 1.9 min (32 atoms, 4 k-points) and 2.4 min (64 atoms, 2 k-points) on 16 vCPUs (AMD EPYC).", "HSE06 single point, out of memory (128 atoms, 2 k-points, spin-polarised, cell with vacuum): 15 s on 16 vCPUs (AMD EPYC).", "Together these used 20 vCPU-hours.", "These runs were for 3 cuts of its faces together."]}}